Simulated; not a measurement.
{"formula": "CsH", "space_group": "Fm-3m", "property": "relaxed structure and ground state", "method": {"name": "rev-vdW-DF2", "program": "VASP 6.6.1", "in_general": "The crystal is relaxed with density functional theory in VASP, a plane-wave PAW code, using rev-vdW-DF2, a nonlocal van der Waals functional, with spin. DFT starts from a learned potential's guess (PET-MAD or PET-OMat) where that lies near the starting structure, and from the starting structure too where the guess goes far. A few collinear magnetic orders are tried wherever a moment survives, and the relaxation keeps the starting symmetry unless such an order lowers it. All this is at 0 K, for perfectly ordered crystals, without zero-point energy, spin–orbit coupling or a Hubbard U. VASP gives the energies, forces and stresses, and our own optimiser moves the atoms and the cell, with the stress corrected for the finite cutoff."}, "values": {"volume_Å3_per_atom": 31.41, "density_g_per_cm3": 3.54, "formation_energy_eV_per_atom": -0.248, "band_gap_eV": 2.19, "least_direct_gap_eV": 2.19, "magnetic_order": "none"}, "structure": {"cell": {"a": 6.31}, "sites": [["Cs", "4a", 0, 0, 0], ["H", "4b", 0.5, 0.5, 0.5]], "relaxed_in": "rev-vdW-DF2", "starting_structure": "a measured one from the Crystallography Open Database", "before_relaxation": {"space_group": "Fm-3m", "cell": {"a": 6.376}, "sites": [["Cs", "4a", 0, 0, 0], ["H", "4b", 0.5, 0.5, 0.5]]}}, "measured": ["Measured at an unlisted temperature: a = 6.376 Å (Wyckoff, Crystal Structures, volume 1, 1963; COD 9008622). The relaxed volume is 3.1% smaller."], "notes_on_the_results": {"notes": ["Relaxed CsH: space group Fm-3m, 2 atoms in the primitive cell, 31.41 Å³ per atom, 3.54 g/cm³", "Neighbours: Cs has 6 H at 3.16 Å [CsH₆ octahedron]. H has 6 Cs at 3.16 Å.", "Formation energy: −0.248 eV per atom, from bcc Cs (space group Im-3m) and H₂ molecules.", "Magnetism: no moments survive from a start with parallel spins.", "Band gap (rev-vdW-DF2): 2.19 eV, direct, at L."]}, "run_times": {"this_calculation": ["VASP, rev-vdW-DF2 single point, 2 runs (2 atoms): 13 s (4×4×4 k-mesh, spin-polarised, light settings) and 20 s (7×7×7 k-mesh) on 16 vCPUs.", "The learned potential PET-OMat, finite-difference Hessian to precondition DFT's relaxation (2 atoms): 9 s on 4 vCPUs (AMD EPYC).", "VASP, rev-vdW-DF2 relaxation (2 atoms, 4×4×4 k-mesh, 3 steps): 42 s on 16 vCPUs (Intel Xeon).", "VASP, rev-vdW-DF2 single point with band energies (2 atoms, 5×5×5 k-mesh, bands at 72 k-points): 26 s on 16 vCPUs (AMD EPYC).", "Together these used 28 vCPU-minutes."]}}